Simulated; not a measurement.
{"formula": "GaS", "space_group": "P6_3/mmc", "property": "effective masses", "method": {"name": "r²SCAN+rVV10 without spin–orbit coupling or phonons, as the bare bands' conductivity masses, averaged over each edge's carriers at 300 K", "program": "The DFT code and BoltzTraP2 26.3.1", "known_error": "In our tests against HSE06 with spin–orbit coupling, r²SCAN's mean masses were 8% off for the electrons of 12 semiconductors and 13% off for the holes of nine, which were mostly too light."}, "notes": ["A carrier's mass is the harmonic mean over directions.", "The distance to the next band is the least at one k-point, among the states within 0.1 eV of the edge.", "The remaining notes are on the crystal's structure and ground state.", "The gap in r²SCAN+rVV10 is typically 20 to 30% too narrow, by our tests."], "values": {"electron_mass_mₑ": 0.52, "electron_masses_by_direction_mₑ": {"in the ab plane": 0.45, "along c": 0.77}, "electron_density_of_states_mass_mₑ": 2.4, "effective_density_of_conduction_states_at_300_K_per_cm3": 9.2e+19, "conduction_bottom_at": "L", "distance_to_the_next_conduction_band_eV": 0.0, "hole_mass_mₑ": 0.53, "hole_masses_by_direction_mₑ": {"in the ab plane": 2.5, "along c": 0.21}, "hole_density_of_states_mass_mₑ": 1.1, "effective_density_of_valence_states_at_300_K_per_cm3": 3.1e+19, "valence_top_at": "Γ", "distance_to_the_next_valence_band_eV": 1.05}, "structure": {"cell": {"a": 3.581, "c": 15.507}, "sites": [["Ga", "4e", 0, 0, 0.1714], ["S", "4f", "1/3", "2/3", 0.1024]], "relaxed_in": "r²SCAN+rVV10", "starting_structure": "a calculated one from the Materials Project"}, "ground_state": {"method": "r²SCAN+rVV10", "program": "dft", "energy_above_hull_meV_per_atom": 0, "magnetic_order": "none"}, "notes_on_the_results": {"notes": ["Two bands meet at the conduction bottom."]}, "run_times": {"this_property": ["r²SCAN+rVV10 single point with band energies, 2 runs (8 atoms, 98 k-points): 4 s (bands at 1 k-point) and 5 s (bands at 38 k-points) on 4 vCPUs (AMD EPYC).", "r²SCAN+rVV10 single point with band energies, 5 runs (8 atoms, 98 k-points): from 4 s (bands at 172 k-points) to 18 s (bands at 320 k-points) on 16 vCPUs, summing to 45 s.", "BoltzTraP2, band interpolation and Boltzmann transport (8 atoms, 4 bands, 600 irreducible k-points): 45 s on 4 vCPUs (AMD EPYC).", "Together these used 16 vCPU-minutes."]}}